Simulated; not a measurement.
{"formula": "LaRh5As2", "space_group": "Immm", "property": "Bader charges", "method": {"name": "r²SCAN, with Bader's analysis of the density", "program": "our DFT code", "known_error": "In our tests on over 100 crystals, our DFT code's and VASP's mean charges of an element differed by 0.01 e in the median, and by about 0.3 e at most, in perchlorates, where our DFT code's match a calculation with all the electrons."}, "notes": ["A Bader charge is not an oxidation state: in a salt it's usually smaller, and in an alloy it also counts how the atoms share the space.", "Our own script averages the atoms' charges, and gives any maximum of the density on a bond between two like atoms of a non-metal or metalloid to those atoms.", "Electrons between the atoms, as in an electride, count as an atom's unless the density has a maximum there."], "structure": {"cell": {"a": 3.963, "b": 6.961, "c": 9.702}, "sites": [["La", "2a", 0, 0, 0], ["Rh", "2d", 0.5, 0, 0.5], ["Rh", "8l", 0, 0.1962, 0.354], ["As", "4j", 0.5, 0, 0.257]], "relaxed_in": "r²SCAN", "starting_structure": "a calculated one from the Alexandria database"}, "values": {"mean_charges_e": {"La": 1.62, "Rh": -0.31, "As": -0.04}, "mean_basin_volumes_Å3": {"La": 20.2, "Rh": 16.8, "As": 14.7}}, "ground_state": {"method": "r²SCAN", "program": "our DFT code", "energy_above_hull_meV_per_atom": 11, "magnetic_order": "none"}, "run_times": {"this_property": ["Our DFT code, r²SCAN single point with Bader charges (8 atoms, 675 k-points): 35 s on 4 vCPUs (AMD EPYC)."]}}